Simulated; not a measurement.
{"formula": "LiIO4", "space_group": "P2_1/c", "property": "effective masses", "method": {"name": "r²SCAN without spin–orbit coupling or phonons, as the bare bands' conductivity masses, averaged over each edge's carriers at 300 K", "program": "The DFT code and BoltzTraP2 26.3.1", "known_error": "We have no test on bands as narrow as its holes', whose masses depend strongly on the functional, and whose real carriers often hop as small polarons, while in our tests the electrons' masses of 12 semiconductors were 8% off HSE06's."}, "notes": ["A carrier's mass is the harmonic mean over directions.", "The distance to the next band is the least at one k-point, among the states within 0.1 eV of the edge.", "Coordinates of k are in the reciprocal axes of the conventional cell.", "The remaining notes are on the crystal's structure and ground state.", "The gap in r²SCAN is typically 20 to 30% too narrow, by our tests."], "structure": {"cell": {"a": 5.264, "b": 8.531, "c": 8.355, "beta": 112.83}, "sites": [["Li", "4e", 0.0821, 0.0362, 0.333], ["I", "4e", 0.3523, 0.7048, 0.5702], ["O", "4e", 0.1313, 0.6287, 0.0208], ["O", "4e", 0.2469, 0.5787, 0.3873], ["O", "4e", 0.3032, 0.2339, 0.3724], ["O", "4e", 0.3283, 0.6024, 0.7481]], "relaxed_in": "r²SCAN", "starting_structure": "a measured one from the Crystallography Open Database"}, "values": {"electron_mass_mₑ": 0.73, "electron_masses_by_direction_mₑ": {"along b": 0.66, "at 20° from a": 0.72, "at 6° from [101]": 0.84}, "electron_density_of_states_mass_mₑ": 0.71, "effective_density_of_conduction_states_at_300_K_per_cm3": 1.5e+19, "conduction_bottom_at": "Γ", "distance_to_the_next_conduction_band_eV": 0.79, "hole_mass_mₑ": 6.5, "hole_masses_by_direction_mₑ": {"at 9° from c": 4.0, "along b": 6.7, "at 9° from the normal to the bc plane": 17}, "hole_density_of_states_mass_mₑ": 6.6, "effective_density_of_valence_states_at_300_K_per_cm3": 4.3e+20, "valence_top_at": "zone-boundary point k = (0.5, 0, 0)", "distance_to_the_next_valence_band_eV": 0.0}, "ground_state": {"method": "r²SCAN", "program": "dft", "energy_above_hull_meV_per_atom": 151, "magnetic_order": "none"}, "run_times": {"this_property": ["r²SCAN single point with band energies, 5 runs (24 atoms, 36 k-points): from 12 s (bands at 48 k-points) to 37 s (bands at 320 k-points) on 16 vCPUs (AMD EPYC), summing to 2.1 min.", "BoltzTraP2, band interpolation and Boltzmann transport (24 atoms, 12 bands, 504 irreducible k-points): 6 s on 4 vCPUs (Intel Xeon).", "Together these used 35 vCPU-minutes."]}}